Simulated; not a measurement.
{"fragment": "SiBr2N(CH3)2", "formula": "SiC2H6NBr2", "face": "hexagonal MoSi₂(10-11)", "about": "Part of a network of reactions for the thermal atomic layer deposition of MoSi2 on itself. The slab was cut from the crystal at rev-vdW-DF2's lattice (a = 4.612, c = 6.600 Å), and is 6.8 Å thick, with its lowest 45% of atoms held and Si outermost. In rev-vdW-DF2 it had the lowest surface energy, by only 0.7%, of 24 endings of 6 low-index faces that aren't polar, each in its smallest cell, at chemical potentials midway between those of the film's equilibria with its two neighbouring solids. In rev-vdW-DF2's tests of this slab with Cl, CO and an adatom, a finer k-mesh than the energies' moved an energy of adsorption by up to 0.02 eV (1.5%), a wider cell (where the site was the same) by 0.02 eV (1.3%), and more held layers by 0.03 eV (2.0%), where the percentages are of those energies' mean size. The solid MoSi2 of a cycle's reactions is the usual form, against which this one's static energy is +0.028 eV an atom in rev-vdW-DF2. The film is taken to be this form of the crystal, though it may grow in another, or be amorphous.", "method": "Plane-wave PAW DFT. rev-vdW-DF2 made the structures and vibrations, from starts that learned potentials proposed, and r²SCAN+rVV10, optB88-vdW and RPBE are single points on those structures. optB88-vdW is close kin to rev-vdW-DF2, so their agreement shows little, and RPBE has no dispersion, so it binds large fragments too weakly. A star marks what is adsorbed. Each fragment is alone in its cell on a clean face, where a film that grows is crowded and rough. Energies are electronic, with no zero-point energy unless they say so. The slab is Mo18Si42, with its lowest 27 atoms held, in a cell of 1.07 nm² by 25 Å, with a dipole correction. Its k-mesh is 2×2 shifted for structures and 3×3 for energies, which are extrapolated from a Gaussian smearing of 0.2 eV. Each energy had a search for lower electronic states. rev-vdW-DF2's also tested for a magnet, and the other methods have spin only where it found one. Free molecules and solids were relaxed in rev-vdW-DF2 too, in cells and meshes of their own, and each method has one cutoff for them and the slab. Atoms count as bonded within 1.22 times the sum of their covalent radii plus 0.1 Å, and hollows of different stacking aren't told apart. Wavenumbers are with the slab held still, so by the reduced mass the stretch of a bond to one of its atoms is too low, by up to about half where that atom is much the lighter.", "search": "The learned potential PET-MAD relaxed 112 starts, which were made by docking it at random sites. It then tried 96 changes to the lowest. Another learned potential relaxed 144 more starts. DFT relaxed 4 of the proposed structures.", "known_errors": ["Against 9 binding energies of H, O and small molecules on Ru, Rh and Ir, derived from measurements, the mean absolute error was 0.33 eV (29% of the mean size) in rev-vdW-DF2, 0.49 (43%) in r²SCAN+rVV10, 0.33 (29%) in optB88-vdW and 0.29 (25%) in RPBE. In rev-vdW-DF2, all of them were too strong. RPBE's error is mostly that of NH₃ and two alkanes, which it binds too weakly or not at all. In rev-vdW-DF2, 7 differences between them of over 0.2 eV (0.61 on average) were 25% off, and 100% had the right sign. So rev-vdW-DF2 missed our pass mark (0.2 eV and 25%, with differences under 50% off and 85% right in sign). Trends between faces are barely tested. No measured case had a halogen, a precursor or a large ligand, or was on Mo or a compound.", "A random 75 early fragments were searched again, about three times as hard and from another seed. In rev-vdW-DF2 that found a state over 0.1 eV lower (3% of a mean formation energy) in 6 of them, by at most 0.8 eV. The larger ones among them had had about 50 to 65 starts on PET-MAD, where later ones have 112."], "first_starts_that_became_something_else_on_PET-MAD": {"SiBrN(CH3)2* + Br*": 36, "SiN(CH3)2* + 2 Br*": 1}, "formation_energy_eV": {"reaction": "2 CH4(g) + NH3(g) + SiH4(g) + 2 HBr(g) → SiBr2N(CH3)2* + 5.5 H2(g)", "rev-vdW-DF2": -1.63, "r²SCAN+rVV10": -1.51, "optB88-vdW": -1.68, "RPBE": 0.61, "range": "2.29 eV, 169% of their mean size (0.17 eV without RPBE)", "signs": "differ, but only by RPBE's"}, "in_rev-vdW-DF2": {"bonded": "N to 1 Si; Si to 1 Mo and 1 Si", "bonds_to_the_slab_Å": {"N5–Si(s)": [2.03], "Si10–Mo(s)": [2.5], "Si10–Si(s)": [2.75]}, "own_bonds_Å": {"C1–N5": 1.49, "N5–C6": 1.49, "N5–Si10": 1.95, "Si10–Br11": 2.35, "Si10–Br12": 2.29}, "bader_charge_e": -0.5, "bader_charges_e": {"C1": 0.27, "N5": -1.45, "C6": 0.26, "Si10": 1.49, "Br11": -0.62, "Br12": -0.64}, "work_function_eV": {"clean": 5.07, "with_it": 4.69}, "d_band_centre_of_the_bonded_atoms_when_clean_eV": -0.1, "largest_move_of_a_slab_atom_Å": 0.23, "wavenumbers_cm-1": "27 47 61 89 93 142 162 185 209 213 232 268 344 359 385 405 488 525 864 980 1065 1080 1134 1184 1378 1409 1412 1419 1436 1442 2929 2934 2999 3007 3024 3051", "poses_and_their_eV_above_it_on_the_structures_mesh": [["N to 1 Si; Si to 1 Mo and 1 Si", 0.0], ["N to 1 Si; Si to 1 Mo and 1 Si", 0.16], ["N to 1 Si; Si to 1 Mo and 1 Si", 0.23], ["N to 1 Si; Si to 1 Si", 0.36]], "structure_Å": "C1 0.00 0.00 2.47; H2 1.10 -0.01 2.42; H3 -0.31 0.21 3.51; H4 -0.39 -0.98 2.19; N5 -0.52 1.08 1.59; C6 0.13 2.32 2.10; H7 1.23 2.20 2.01; H8 -0.16 3.20 1.52; H9 -0.14 2.48 3.15; Si10 -2.45 1.15 1.32; Br11 -3.05 -0.86 2.37; Br12 -3.12 2.55 3.00; Si(s) -0.33 0.87 -0.42; Mo(s) -2.80 1.61 -1.11"}, "run_times": ["a search for a fragment's poses with the learned potential PET-MAD (72 atoms): 597 s on 16 vCPUs (AMD EPYC).", "relaxations with a learned potential, and not DFT (72 atoms): 25 s on one shared H100.", "rev-vdW-DF2 relaxation of a slab, 5 runs (60 to 72 atoms): 35 to 182 s each on 16 vCPUs (AMD EPYC, Intel Xeon).", "rev-vdW-DF2 single point on a slab, with a search for lower electronic states, 3 runs (60 to 72 atoms): 21 to 300 s each on 16 vCPUs (AMD EPYC, Intel Xeon).", "r²SCAN+rVV10 single point on a slab, with a search for lower electronic states, 2 runs (60 to 72 atoms): 94 to 145 s each on 16 vCPUs (Intel Xeon).", "optB88-vdW single point on a slab, with a search for lower electronic states, 2 runs (60 to 72 atoms): 38 to 68 s each on 16 vCPUs (Intel Xeon).", "RPBE single point on a slab, with a search for lower electronic states, 2 runs (60 to 72 atoms): 29 to 33 s each on 16 vCPUs (AMD EPYC, Intel Xeon).", "rev-vdW-DF2 force constants of an adsorbate by finite differences in the DFT code, 2 runs (72 atoms): 428 to 1,069 s each on 16 vCPUs (AMD EPYC, Intel Xeon)."]}